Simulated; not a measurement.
{"formula": "C12H12Br2N8", "space_group": "C2/c", "property": "band gap", "method": {"name": "HSE06, without phonons or spin–orbit coupling, but for the values that name the coupling", "program": "dft", "known_error": "In our tests on crystals of molecules or rare-gas atoms, HSE06's gap was 2 to 4.6 eV narrower than our G₀W₀'s and 3.8 narrower than one measured band gap, though 0.3 above one edge of absorption."}, "notes": ["Coordinates of k are in the reciprocal axes of the conventional cell."], "values": {"band_gap_eV": 4.17, "gap_type": "direct", "valence_top_at": "zone-boundary point k = (1, 0, 0)", "conduction_bottom_at": "zone-boundary point k = (1, 0, 0)", "least_direct_gap_eV": 4.17, "band_gap_with_spin_orbit_eV": 4.17}, "structure": {"cell": {"a": 15.506, "b": 11.132, "c": 8.775, "beta": 100.82}, "sites": [["C", "4e", 0, 0.0809, 0.25], ["C", "4e", 0, 0.8303, 0.25], ["C", "8f", 0.0598, 0.0189, 0.3592], ["C", "8f", 0.0594, 0.1067, 0.8608], ["C", "8f", 0.1199, 0.1689, 0.9821], ["C", "8f", 0.1298, 0.4578, 0.2813], ["C", "8f", 0.2056, 0.4089, 0.2152], ["H", "4e", 0, 0.1781, 0.25], ["H", "4e", 0, 0.7328, 0.25], ["H", "8f", 0.0697, 0.4606, 0.1945], ["H", "8f", 0.1062, 0.0672, 0.4452], ["H", "8f", 0.1453, 0.4543, 0.8327], ["H", "8f", 0.223, 0.4741, 0.1328], ["H", "8f", 0.2369, 0.1087, 0.6957], ["N", "8f", 0.1163, 0.2854, 0.0157], ["N", "8f", 0.1827, 0.2965, 0.1338], ["N", "8f", 0.1868, 0.1132, 0.0778], ["N", "8f", 0.2257, 0.1953, 0.1734], ["Br", "8f", 0.1042, 0.3539, 0.4484]], "relaxed_in": "r²SCAN+rVV10", "starting_structure": "a measured one from the Crystallography Open Database"}, "ground_state": {"method": "r²SCAN+rVV10", "program": "dft", "energy_above_hull_meV_per_atom": 337, "band_gap_eV": 3.44, "magnetic_order": "none"}, "notes_on_the_results": {"notes": ["Spin–orbit coupling doesn't change the gap in r²SCAN on this structure, and so is taken not to change HSE06's.", "The remaining notes are on the crystal's structure and ground state.", "Its volume ends 6% smaller than in the measured structure from which it began. The calculation leaves out thermal and zero-point expansion."]}, "run_times": {"this_property": ["HSE06 single point with band energies (68 atoms, 9 k-points, bands at 6 k-points): 55 s on 16 vCPUs (AMD EPYC).", "r²SCAN single point, 2 runs (68 atoms): 14 s (12 k-points) and 25 s (60 k-points) on 16 vCPUs (Intel Xeon).", "r²SCAN single point with band energies, 2 runs (68 atoms, 12 k-points): 10 s (bands at 27 k-points) and 14 s (bands at 44 k-points) on 16 vCPUs (AMD EPYC).", "r²SCAN+SOC single point with band energies (68 atoms, 12 k-points, with a search for the band edges over many further k-points): 16 s on 16 vCPUs (AMD EPYC).", "Together these used 36 vCPU-minutes.", "Of these, the runs added for a study of the band edges with spin–orbit coupling (methods run: r²SCAN, r²SCAN+SOC) used 21 vCPU-minutes.", "A calculation may also rest on runs that weren't added for it."]}}